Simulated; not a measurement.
{"formula": "Ca5Sn2As6", "space_group": "Pbam", "property": "Mössbauer parameters", "of": {"nucleus": "119Sn"}, "method": {"name": "r²SCAN+rVV10", "program": "dft", "known_error": "In our tests its isomer shifts missed 27 measured ones by 0.12 mm/s on average, and its splittings were typically a quarter off, and too large for tin(II)."}, "notes": ["The parameters are for atoms at rest. Velocities are for the γ ray of 23.87 keV. The splitting has the sign of eQVzz, for the excited level's tabulated quadrupole moment Q of −132 mb (Stone, IAEA, INDC(NDS)-0833, 2021).", "The isomer shift is against CaSnO₃ or SnO₂, from the density at the nucleus by a straight line that is fitted to the measured shifts of 27 sites. How well it ranks similar crystals hasn't been tested.", "Spin–orbit coupling is left out, which can move the gradients at and beside Sn. In our tests it moved some heavy elements' by next to nothing, and Bi's in Bi₂Se₃ by over half.", "The remaining notes are on the crystal's structure and ground state.", "A crystal with this formula and space group has been made, but this one began from another, predicted structure, and needn't have the same arrangement of atoms."], "caution": "The crystal's structure or ground state is in some doubt; see the notes after the results.", "structure": {"cell": {"a": 11.37, "b": 14.124, "c": 4.129}, "sites": [["Ca", "2a", 0, 0, 0], ["Ca", "4g", 0.0722, 0.2482, 0], ["Ca", "4g", 0.1596, 0.5134, 0], ["Sn", "4h", 0.1776, 0.7252, 0.5], ["As", "4g", 0.1826, 0.8416, 0], ["As", "4h", 0.0006, 0.6109, 0.5], ["As", "4h", 0.1522, 0.0979, 0.5]], "relaxed_in": "r²SCAN+rVV10", "starting_structure": "a calculated one from the Alexandria database"}, "values": {"sites": {"Sn": {"isomer_shift_mm_per_s": 1.72, "quadrupole_splitting_mm_per_s": 0.44, "Vzz_1e21_V_per_m2": -5.29, "asymmetry": 0.08, "Vzz_axis": "towards a neighbouring As"}}}, "ground_state": {"method": "r²SCAN+rVV10", "program": "dft", "energy_above_hull_meV_per_atom": 11, "magnetic_order": "none"}, "notes_on_the_results": {"notes": ["By Löwdin's projections, Sn's valence shell holds 1.26 s and 2.35 p electrons, of which the p orbital along the axis of Vzz holds 0.81 electrons, and the two across it 0.77 each on average. These counts move charge from anions to cations, so they compare only between sites with like neighbours, and to about 0.03 electron. In our tests an imbalance of under 0.2 electron followed the gradient poorly. In a few test crystals an s electron was worth about +3.6 mm/s of shift, and a p electron −0.4.", "The remaining notes are on the crystal's structure and ground state.", "The crystal lies 11 meV per atom above another structure of this formula, one from the Materials Project in space group Pbam too but with its atoms arranged differently.", "The ground state's band edges weren't searched for again with spin–orbit coupling, so its gap with that may be too wide.", "In r²SCAN+rVV10, a gap as narrow as this crystal's is often half the real one, or less."]}, "run_times": {"this_property": ["r²SCAN+rVV10 single point with electric field gradients (26 atoms, 56 k-points): 27 s on 16 vCPUs (Intel Xeon).", "r²SCAN+rVV10 single point (26 atoms, 56 k-points): 21 s on 16 vCPUs (AMD EPYC).", "Together these used 13 vCPU-minutes."]}}